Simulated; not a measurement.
{"formula": "Ba8Pd3P", "space_group": "R-3m", "property": "Bader charges", "method": {"name": "r²SCAN+rVV10, with Bader's analysis of the density", "program": "our DFT code", "known_error": "In our tests on over 100 crystals, our DFT code's and VASP's mean charges of an element differed by 0.01 e in the median, and by about 0.3 e at most, in perchlorates, where our DFT code's match a calculation with all the electrons."}, "notes": ["A Bader charge is not an oxidation state: in a salt it's usually smaller, and in an alloy it also counts how the atoms share the space.", "Our own script averages the atoms' charges, and gives any maximum of the density on a bond between two like atoms of a non-metal or metalloid to those atoms.", "Electrons between the atoms, as in an electride, count as an atom's unless the density has a maximum there."], "structure": {"cell": {"a": 9.237, "c": 22.605}, "sites": [["Ba", "6c", 0, 0, 0.2441], ["Ba", "18h", 0.1657, 0.8343, 0.5746], ["Pd", "9d", 0.5, 0, 0.5], ["P", "3b", 0, 0, 0.5]], "relaxed_in": "r²SCAN+rVV10", "starting_structure": "a calculated one from the Alexandria database"}, "values": {"mean_charges_e": {"Ba": 0.84, "Pd": -1.62, "P": -1.89}, "mean_basin_volumes_Å3": {"Ba": 47.7, "Pd": 44.2, "P": 42.3}}, "ground_state": {"method": "r²SCAN+rVV10", "program": "our DFT code", "energy_above_hull_meV_per_atom": 44, "magnetic_order": "none"}, "run_times": {"this_property": ["Our DFT code, r²SCAN+rVV10 single point with Bader charges (12 atoms, 243 k-points): 17 s on 16 vCPUs (AMD EPYC)."]}}